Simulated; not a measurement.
{"formula": "Ta2WRh", "space_group": "P4/mmm", "property": "electric field gradients and quadrupole couplings", "method": {"name": "r²SCAN", "program": "dft", "known_error": "In our tests on 74 crystals, 83 quadrupole couplings of various elements lay typically 10% from the measured ones, and within 25% four times in five, though small ones can be far off."}, "notes": ["The gradients are for atoms at rest. Vzz is the tensor's principal value of largest size. A coupling is the size of eQVzz/h, for the isotope's tabulated quadrupole moment Q (Stone, IAEA, INDC(NDS)-0833, 2021).", "Spin–orbit coupling is left out, which can move the gradients at and beside Ta and W. In our tests it moved some heavy elements' by next to nothing, and Bi's in Bi₂Se₃ by over half.", "We haven't compared a gradient at W with measurement, so the known error doesn't cover it."], "caution": "Some of these results are doubtful; see the notes after them.", "values": {"sites": {"Ta": {"Vzz_1e21_V_per_m2": -12.1, "asymmetry": 0.86, "Vzz_axis": "at right angles to c", "isotope": "181Ta", "quadrupole_coupling_size_MHz": 931, "highest_NQR_line_MHz": 184}, "W": {"Vzz_1e21_V_per_m2": -19.9, "asymmetry": 0.0}, "Rh": {"Vzz_1e21_V_per_m2": 7.08, "asymmetry": 0.0}}}, "structure": {"cell": {"a": 4.471, "c": 3.267}, "sites": [["Ta", "2e", 0, 0.5, 0.5], ["W", "1a", 0, 0, 0], ["Rh", "1c", 0.5, 0.5, 0]], "relaxed_in": "r²SCAN", "starting_structure": "a calculated one from the Alexandria database"}, "ground_state": {"method": "r²SCAN", "program": "dft", "energy_above_hull_meV_per_atom": 50, "magnetic_order": "none"}, "notes_on_the_results": {"notes": ["By Löwdin's projections, Ta's d orbitals hold 3.94 electrons, and dxy + dx²−y² − (dxz + dyz)/2 − dz² is −0.19, with z along the axis of Vzz. These counts move charge from anions to cations, so they compare only between sites with like neighbours, and to about 0.03 electron. A positive imbalance makes Vzz more positive, but uneven p orbitals, which aren't counted, often outweigh it.", "At W and Rh, a coarser mesh of k-points may change the gradient by up to a quarter, or by 0.04 × 10²¹ V/m² where it is small.", "Where the asymmetry is near 1, Vzz's sign and axis say little."]}, "run_times": {"this_property": ["r²SCAN single point with electric field gradients (4 atoms, 14,904 k-points): 10 s on 16 vCPUs (AMD EPYC).", "r²SCAN single point with electric field gradients (4 atoms, 5,746 k-points): 36 s on 4 vCPUs (Intel Xeon).", "r²SCAN single point (4 atoms, 3,146 k-points): 31 s on 4 vCPUs (Intel Xeon).", "Together these used 7.1 vCPU-minutes."]}}